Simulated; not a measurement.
{"title": "Br₂ breaking its Br–Br bond, on bare monoclinic HfO₂(-111)", "sort": "an etchant's dissociation", "process": "chemical etching, by neutral molecules or atoms in a vacuum, with no ions, light or solvent", "equation": "the surface + Br₂(g) → Br (on 1 Hf and 1 O) + Br (on 2 Hf)", "notation": "A star marks an atom that is bound to the rest of the solid, a dot a dangling bond, and (g) one molecule or atom in the gas.", "surface": "bare monoclinic HfO₂(-111).", "molecules": ["Br₂, bromine"], "series": [{"series": "A molecule breaks one of its bonds on a bare surface (the surface: bare monoclinic HfO₂(-111))", "what_changes": "the etchant", "here": "Br₂"}, {"series": "A molecule breaks one of its bonds on a bare surface (the etchant: Br₂)", "what_changes": "the surface and its site", "here": "bare monoclinic HfO₂(-111)"}], "method": {"slab": "The slab was cut from the bulk crystal, with 3 trilayers, of which the lowest is held. Its back is bare and relaxed. For this record DFT relaxed all but the 36 held atoms of the slab's 108 (Hf₃₆O₇₂), in a periodic cell of 11.87 by 12.09 Å at 114° (1.31 nm²) that is 25 Å high.", "dft": "Plane-wave PAW DFT, with a cutoff of 540 eV (around which the plane waves fade out), the Γ point alone, Gaussian smearing of 0.01 eV and a dipole correction. Each gas is one molecule in a box, at the same cutoff. Structures were converged on r²SCAN+rVV10's own forces, to 0.03 eV/Å unless a doubt says otherwise, by our optimiser, in which a learned potential only chooses the next point. Each energy is then a single point with a search for lower electronic states, magnetic ones included. The values in HSE06-D3(BJ), rev-vdW-DF2, RPBE and ωB97M-V are such single points on r²SCAN+rVV10's structures, and not those methods' own minima or saddles. RPBE has no dispersion term, so can put a state that dispersion binds, as it does a large adsorbed molecule, far too high.", "search": "Paths were searched with the potential PET-MAD (PET-MAD-S 1.6, learned from r²SCAN without spin), with D3(BJ) added. From 15 choices of reacting atoms it relaxed 112 poses with the bonds half made, tried to climb from 16 of them to saddles, and drove the bonds from 10 other starts, and found 17 paths, repeats included. 7 of the lowest paths were then tried in DFT. The record gives one that runs downhill from the gas if there is one, and otherwise the lowest, preferring those without side reactions. A lower path, or another reaction altogether, may exist. Any barrier between the gas and the path's start wasn't searched for in DFT. Beside those counts, a second search from 40 new starts, with another learned potential, offered DFT two further paths. The path that is given came from it. The lowest product was sought from poses of the whole gas, and then by 658 relaxations in another learned potential, with the fragments set down at random sites or as in like cases' products. DFT relaxed 2 of the forms that those searches gave. The times that are listed leave out those searches' runs on the potentials.", "zero_point_terms": "They are harmonic, from the vibrations of 12 atoms at and around the reacting bonds, with all the others held.", "warnings": "The optimiser's points go through the program's interface for dynamics, which can warn of a trajectory's energy whenever the search jumps to an unrelated structure. A real change of electronic state at a given structure shows against its single point, and is then listed as a doubt."}, "known_errors": ["This sort of step hasn't been checked against measurements. Where 17 saddles from the same search were set against experiments, mostly for small molecules on silicon and metals, r²SCAN+rVV10's energy from the gas was off by 0.38 eV on average (70% of their mean size), and too low in 16.", "In a random 44 steps with a whole barrier, a harder search from another seed moved that by a mean 0.04 eV (3%), and lowered no highest saddle by over 0.05 eV, but in two it found only a barrier 0.3 or 0.5 eV (5 or 48%) higher. Of eight with a partial or stray path, it lowered one by 1.05 eV (75% of those barriers' mean). Of 11 with no barrier, it gave a saddle in one. ", "Energies are electronic ones, extrapolated to no smearing, with no zero-point, thermal or entropy terms and no spin–orbit coupling. They hold for this slab and coverage, and the slab's size wasn't varied for this case."], "reacting_bonds": {"mechanism_searched": "One Br–Br bond parts. The halves were drawn towards open atoms of the surface, but are free to end anywhere, or to part further.", "site_and_mechanism": "with Br drawn to Hf and Br to O", "bonds_to_break": ["Br109–Br110"], "pairs_that_the_search_drew_together": ["Hf88–Br109", "O106–Br110"]}, "outcome": "No barrier was found along this path. DFT followed it downhill to the reacted state. It starts 0.34 eV below the reactants apart, with the gas's nearest atom 3.4 Å from one of the surface's. The gas can also stay whole, as the adsorbed complex, and the barrier from that is unknown.", "values": [{"quantity": "barrier from the path's start to its end", "definition": "No saddle was found, in r²SCAN+rVV10. The other methods didn't test that.", "eV": {"r²SCAN+rVV10": 0.0}}, {"quantity": "adsorption energy", "definition": "The energy of the adsorbed complex less that of the reactants apart. It's negative where the gas binds, before it reacts. Only places near the reacting sites were searched.", "eV": {"r²SCAN+rVV10": -0.9, "HSE06-D3(BJ)": -0.88, "rev-vdW-DF2": -0.77, "RPBE": 0.03, "ωB97M-V": -0.67}, "agreement": "The slab's 4 methods with dispersion agree on the sign, and span 0.23 eV, or 26% of r²SCAN+rVV10's value.", "zero_point_term_to_add_eV": {"r²SCAN+rVV10": 0.02}}, {"quantity": "reaction energy", "definition": "The energy of the path's end less that of the reactants apart. It's negative where the step releases energy. The product is the minimum in which this path ends, and may not be the lowest.", "eV": {"r²SCAN+rVV10": -1.17, "HSE06-D3(BJ)": -1.18, "rev-vdW-DF2": -0.87, "RPBE": 0.26, "ωB97M-V": -1.12}, "agreement": "The slab's 4 methods with dispersion agree on the sign, and span 0.31 eV, or 26% of r²SCAN+rVV10's value. RPBE, without dispersion, has the opposite sign to r²SCAN+rVV10.", "zero_point_term_to_add_eV": {"r²SCAN+rVV10": 0.02}}], "notes": ["A separate search over sites and conformers found no product of this equation alone that lies more than 0.05 eV below this path's."], "states": {"about": "All of these are r²SCAN+rVV10's, unless a key names another method. An atom's number is its place in the cell, and a bonded neighbour is any atom within about 1.3 times the sum of the covalent radii, which at a saddle can be a mere contact. Energies count from the surface before the step, with any arriving gas far away. A slab's gap and edges are those of the whole thin slab at its k-points, surface states and underside included, so they aren't the material's own. Where a molecule has no bound empty level, its LUMO is a state of its box. The dipole is the whole cell's, and is positive where its positive end is on top.", "in_order": [{"state": "the surface before the step", "is": "a minimum", "bonded_neighbours_Å": {"Hf88": "O96 2.05, O67 2.09, O77 2.10, O101 2.11, O79 2.11, O86 2.13", "O106": "Hf82 1.97, Hf99 1.97"}, "bader_charges_e": {"Hf88": 2.69, "O106": -1.25}, "gap_eV": {"r²SCAN+rVV10": 4.56, "HSE06-D3(BJ)": 5.67}, "band_edges_from_the_vacuum_eV": {"r²SCAN+rVV10": {"highest_filled": -6.86, "lowest_empty": -2.3}, "HSE06-D3(BJ)": {"highest_filled": -7.54, "lowest_empty": -1.87}}, "dipole_e_Å": 0.0}, {"state": "the arriving gas", "is": "a molecule of Br₂", "lengths_Å": {"Br109–Br110": 2.29}, "bonded_neighbours_Å": {"Br109": "Br110 2.29", "Br110": "Br109 2.29"}, "bader_charges_e": {"Br109": 0.0, "Br110": 0.0}, "homo_lumo_gap_eV": {"r²SCAN+rVV10": 2.65, "HSE06-D3(BJ)": 3.71}}, {"state": "the adsorbed complex", "is": "a minimum off the path, the lowest that was found with the gas whole, which may lie at another site", "energy_eV": -0.9, "lengths_Å": {"Br109–Br110": 2.36, "Br109–Hf89": 2.76, "Br109–O102": 2.56}, "bonded_neighbours_Å": {"Hf89": "O94 2.04, O78 2.10, O80 2.10, O68 2.11, O87 2.14, O102 2.19, Br109 2.76", "O102": "Hf89 2.19, Hf92 2.23, Hf99 2.29", "Br109": "Br110 2.36, Hf89 2.76", "Br110": "Br109 2.36"}, "bader_charges_e": {"Hf89": 2.67, "O102": -1.3, "Br109": 0.01, "Br110": -0.08, "sum over the atoms from the gas": -0.08}, "gap_eV": {"r²SCAN+rVV10": 1.84, "HSE06-D3(BJ)": 2.91}, "dipole_e_Å": 0.11, "other_bonds_since_the_reactants": "Hf89–Br109 formed"}, {"state": "the path's start", "is": "no minimum, but the point from which DFT's free relaxation began, as the potential's search placed it", "energy_eV": -0.34, "lengths_Å": {"Br109–Br110": 2.3, "Hf88–Br109": 5.59, "O106–Br110": 3.43}}, {"state": "the path's end", "is": "a minimum", "energy_eV": -1.17, "lengths_Å": {"Br109–Br110": 3.12, "Hf88–Br109": 2.85, "O106–Br110": 1.87}, "bonded_neighbours_Å": {"Hf88": "O96 2.10, O77 2.12, O79 2.15, O101 2.16, O86 2.17, O67 2.22, Br109 2.85, Br110 2.96", "O106": "Br110 1.87, Hf99 2.23, Hf82 2.24", "Br109": "Hf88 2.85, Hf98 3.09", "Br110": "O106 1.87, Hf88 2.96"}, "bader_charges_e": {"Hf88": 2.67, "O106": -1.03, "Br109": -0.62, "Br110": 0.24, "sum over the atoms from the gas": -0.39}, "gap_eV": {"r²SCAN+rVV10": 2.89, "HSE06-D3(BJ)": 3.9}, "dipole_e_Å": -0.14, "other_bonds_since_the_reactants": "Hf88–Br110 and Hf98–Br109 formed"}]}, "structures": {"about": "Positions in Å of the reacting groups and the atoms that hold them, with the vacuum along +z. The minima and saddles are r²SCAN+rVV10's. The slab is periodic in its plane, so two bonded atoms may be printed a cell apart.", "the path's start": "O67 1.62 5.60 11.28; O77 3.21 7.25 12.63; O79 2.43 3.68 12.84; Hf82 1.41 1.79 13.36; O86 0.88 7.47 13.65; Hf88 2.01 5.68 13.34; O96 0.08 5.15 13.81; Hf98 5.08 7.15 13.88; Hf99 -1.19 3.48 13.88; O101 3.88 5.28 14.21; O106 0.35 2.64 14.80; Br109 2.48 6.02 18.90; Br110 1.57 4.60 17.34", "the path's end": "O67 1.63 5.60 11.29; O77 3.21 7.24 12.66; O79 2.38 3.65 12.83; Hf82 1.53 1.70 13.20; O86 0.81 7.47 13.47; Hf88 2.03 5.67 13.47; O96 0.01 5.10 13.63; Hf98 5.02 7.15 13.94; Hf99 -1.29 3.51 13.79; O101 4.07 5.15 13.94; O106 0.45 2.69 14.90; Br109 2.74 6.81 15.99; Br110 1.47 3.96 15.82"}, "run_times": ["search for the step's paths with the learned potential PET-MAD and D3(BJ) (110 atoms): 3,537 s on 16 vCPUs (AMD EPYC).", "starts for a second search with the learned potential PET-MAD and D3(BJ) (110 atoms): 263 s on 8 vCPUs (AMD EPYC).", "searches for saddles and their ends with a learned potential, and not DFT (110 atoms): 102 s on one shared H100.", "single points on a second search's paths with the learned potential PET-MAD and D3(BJ) (110 atoms): 91 s on 4 vCPUs (AMD EPYC).", "r²SCAN+rVV10 relaxation, with the learned potential PET-MAD choosing the steps, 7 runs (108 to 110 atoms): 38 to 884 s each on 16 vCPUs (AMD EPYC, AMD EPYC 9755, Intel Xeon 6975P-C).", "r²SCAN+rVV10 single point, with a search for lower electronic states, 9 runs (108 to 110 atoms): 95 to 920 s each on 16 vCPUs (AMD EPYC, AMD EPYC 9755).", "r²SCAN+rVV10 relaxation of a molecule in the DFT code, with the learned potential PET-MAD choosing the steps (2 atoms): 21 s on 8 vCPUs (AMD EPYC).", "r²SCAN+rVV10 single point of a molecule in the DFT code, with a search for lower electronic states (2 atoms): 22 s on 8 vCPUs (AMD EPYC).", "r²SCAN+rVV10 search for saddles and their ends in the DFT code, with the learned potential PET-MAD choosing the steps (110 atoms): 2,665 s on 16 vCPUs (AMD EPYC).", "rev-vdW-DF2 single point of a molecule in the DFT code, with a search for lower electronic states (2 atoms): 17 s on 8 vCPUs (AMD EPYC).", "RPBE single point of a molecule in the DFT code, with a search for lower electronic states (2 atoms): 7 s on 8 vCPUs (AMD EPYC).", "HSE06-D3(BJ) single point of a molecule in the DFT code, with a search for lower electronic states (2 atoms): 16 s on 8 vCPUs (AMD EPYC).", "ωB97M-V single point of a molecule in the DFT code, with a search for lower electronic states (2 atoms): 29 s on 8 vCPUs (AMD EPYC).", "rev-vdW-DF2 single point, with a search for lower electronic states (108 atoms): 42 s on 16 vCPUs (AMD EPYC).", "RPBE single point, with a search for lower electronic states (108 atoms): 33 s on 16 vCPUs (AMD EPYC).", "HSE06-D3(BJ) single point, with a search for lower electronic states (108 atoms): 18 s on one H200.", "ωB97M-V single point, with a search for lower electronic states (108 atoms): 49 s on one H200.", "rev-vdW-DF2 single points on 2 structures in the DFT code, with a search for lower electronic states (110 atoms): 106 s on 16 vCPUs (AMD EPYC).", "RPBE single points on 2 structures in the DFT code, with a search for lower electronic states (110 atoms): 122 s on 16 vCPUs (AMD EPYC).", "HSE06-D3(BJ) single points on 2 structures in the DFT code, with a search for lower electronic states (110 atoms): 1,038 s on 16 vCPUs (AMD EPYC).", "ωB97M-V single points on 2 structures in the DFT code, with a search for lower electronic states (110 atoms): 3,875 s on 16 vCPUs (AMD EPYC).", "r²SCAN+rVV10 force constants by finite differences in the DFT code, 3 runs (108 to 110 atoms): 425 to 860 s each on 16 vCPUs (AMD EPYC).", "r²SCAN+rVV10 force constants by finite differences in the DFT code (2 atoms): 33 s on 8 vCPUs (AMD EPYC)."]}